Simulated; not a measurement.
{"formula": "La5Co2Ag", "space_group": "I4/mcm", "property": "altermagnetism and spin splitting", "method": {"name": "r²SCAN", "program": "dft", "known_error": "Its classing of a given order agreed with a second analysis for all 137 antiferromagnets in our tests, so it is as sure as the calculated order and structure."}, "notes": ["The remaining notes are on the crystal's structure and ground state.", "r²SCAN puts the magnetic metals Cr, Fe and Co too low in energy beside many of their compounds, so one that has been made can seem unstable, most of all where that element is among its competing phases.", "r²SCAN can give a metal moments that are too large, or that the real one lacks, and can choose the wrong order."], "caution": "The crystal's structure or ground state is in some doubt; see the notes after the results.", "structure": {"cell": {"a": 7.998, "c": 13.747}, "sites": [["La", "4c", 0, 0, 0], ["La", "16l", 0.1578, 0.6578, 0.1321], ["Co", "8h", 0.3654, 0.8654, 0], ["Ag", "4a", 0, 0, 0.25]], "relaxed_in": "r²SCAN", "starting_structure": "a calculated one from the Alexandria database"}, "values": {"is_altermagnet": false, "largest_spin_moment_within_a_sphere_μB": 1.07, "best_other_order_less_best_altermagnet_meV_per_magnetic_atom": -42}, "ground_state": {"method": "r²SCAN", "program": "dft", "energy_above_hull_meV_per_atom": 57, "magnetic_order": "antiferromagnetic"}, "notes_on_the_results": {"notes": ["In the calculated order, spins are parallel out to 3.04 Å, and opposed in half of the Co–Co pairs at 4.40 Å and in all at 6.23 Å. The real crystal's pattern can be another.", "It isn't an altermagnet, since a translation takes one spin's atoms to the other's, which makes the two spins' bands the same at every k-point. Of the orders that were searched, the best altermagnet lies 42 meV per Co higher. That compares the best order of each sort on the structure and k-points of the search's rougher runs, and so leaves out what each gains by relaxing.", "The remaining notes are on the crystal's structure and ground state.", "In its magnetic order, a distortion strains the crystal by up to 0.7% and shifts atoms by up to 0.03 Å, which is averaged out in the structure that is given."]}}